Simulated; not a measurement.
{"formula": "Mg2ScO2(BO3)", "space_group": "Pbam", "property": "Seebeck coefficient against doping and temperature", "of": {"carriers": "holes"}, "method": {"name": "Boltzmann equation at a constant relaxation time, on r²SCAN's bands with spin–orbit coupling", "program": "The DFT code and BoltzTraP2 26.3.1", "known_error": "In our only tests with gaps over 1 eV in r²SCAN, on three oxides and TiCoSb, whose gaps reach 2.2 eV, it fell short of all 14 measured coefficients, typically by a third. Our checks add no k-points between the lines that a note describes, so a value can occasionally be off by several times what they show, above all where many bands cross near an edge, as in a supercell."}, "notes": ["Each mass is that of one parabolic band with as many holes and the same conductivity or Seebeck coefficient.", "The values without an axis are for grains of all orientations side by side.", "While one sign of carrier conducts, the coefficient depends on how the relaxation time changes with energy, and not on its length. The second set of values has scattering in proportion to the density of states, which in doped crystals missed measurements by more, nearly always falling short, and sometimes had the wrong sign.", "Doping only moves the Fermi level in the static crystal's bands, which is crude at 10²¹ per cm³. Phonon drag and polarons are left out, and whether the crystal can be so doped or so heated isn't calculated.", "The remaining notes are on the crystal's structure and ground state.", "The gap in r²SCAN is typically 20 to 30% too narrow, by our tests."], "caution": "Some of these results are doubtful; see the notes after them.", "values": {"net_doping_per_cm3": [1e+18, 1e+19, 1e+20, 1e+21], "seebeck_coefficient_microvolt_per_K": {"300 K": [690, 492, 295, 111], "600 K": [773, 575, 377, 187], "900 K": [830, 632, 434, 242]}, "seebeck_coefficient_with_scattering_by_density_of_states_microvolt_per_K": {"300 K": [638, 440, 245, 75], "600 K": [729, 531, 333, 146], "900 K": [782, 584, 386, 194]}, "seebeck_coefficient_by_axis_microvolt_per_K": {"a": {"300 K": [673, 475, 278, 84], "600 K": [733, 534, 336, 138], "900 K": [778, 580, 382, 186]}, "b": {"300 K": [676, 478, 285, 149], "600 K": [862, 664, 468, 290], "900 K": [911, 712, 514, 318]}, "c": {"300 K": [753, 555, 357, 164], "600 K": [821, 622, 424, 227], "900 K": [864, 665, 467, 270]}}, "conductivity_over_relaxation_time_1e18_per_ohm_m_s": {"300 K": [0.0086, 0.086, 0.84, 6.5], "600 K": [0.0055, 0.055, 0.55, 4.8], "900 K": [0.0042, 0.042, 0.42, 3.9]}, "conductivity_over_relaxation_time_by_axis_1e18_per_ohm_m_s": {"a": {"300 K": [0.019, 0.19, 1.8, 13], "600 K": [0.0097, 0.097, 0.95, 7.5], "900 K": [0.006, 0.06, 0.59, 5.0]}, "b": {"300 K": [0.0016, 0.016, 0.15, 1.1], "600 K": [0.0015, 0.015, 0.15, 1.5], "900 K": [0.0017, 0.017, 0.17, 1.8]}, "c": {"300 K": [0.0053, 0.054, 0.54, 5.7], "600 K": [0.0054, 0.055, 0.55, 5.4], "900 K": [0.0051, 0.051, 0.5, 5.0]}}, "fermi_level_below_the_valence_band_top_eV": {"300 K": [-0.15, -0.09, -0.03, 0.05], "600 K": [-0.36, -0.24, -0.12, 0.01], "900 K": [-0.6, -0.42, -0.24, -0.05]}, "conductivity_mass_in_electron_masses": {"300 K": [3.3, 3.3, 3.4, 4.3], "600 K": [5.1, 5.1, 5.2, 5.9], "900 K": [6.6, 6.6, 6.7, 7.2]}, "seebeck_mass_in_electron_masses": {"300 K": [4.6, 4.6, 4.5, 4.1], "600 K": [4.4, 4.4, 4.4, 4.3], "900 K": [4.5, 4.5, 4.5, 4.6]}, "highest_power_factor_over_relaxation_time_1e10_W_per_m_K2_s": {"300 K": 10, "600 K": 17, "900 K": 23}, "doping_at_that_power_factor_per_cm3": {"300 K": 4e+20, "600 K": 1e+21, "900 K": 1e+21}, "seebeck_coefficient_at_that_power_factor_microvolt_per_K": {"300 K": 179, "600 K": 187, "900 K": 242}, "gap_of_these_bands_eV": 5.27}, "structure": {"cell": {"a": 9.385, "b": 12.423, "c": 3.089}, "sites": [["Mg", "2a", 0, 0, 0], ["Mg", "2d", 0, 0.5, 0.5], ["Mg", "4g", 0.0048, 0.283, 0], ["Sc", "4h", 0.2379, 0.1184, 0.5], ["B", "4h", 0.2215, 0.8603, 0.5], ["O", "4g", 0.1026, 0.1431, 0], ["O", "4g", 0.1125, 0.5772, 0], ["O", "4h", 0.1312, 0.356, 0.5], ["O", "4h", 0.1437, 0.7651, 0.5], ["O", "4h", 0.148, 0.957, 0.5]], "relaxed_in": "r²SCAN", "starting_structure": "a guess, made by putting other elements into another crystal's structure, and relaxing or resizing it with learned potentials"}, "ground_state": {"method": "r²SCAN", "program": "dft", "energy_above_hull_meV_per_atom": 1, "magnetic_order": "none"}, "notes_on_the_results": {"notes": ["The bands have a gap of 5.27 eV, against a gap of 5.27 eV without spin–orbit coupling.", "The sums count the calculated bands' states within 1.2 eV of the band edges, with BoltzTraP2's limit on the Fermi function's argument (fd._FD_XMAX) set to 60. For the second set, our script finds the mean squared velocity at each energy in bins of 0.005 meV, on up to eight randomly shifted k-meshes.", "BoltzTraP2 interpolated the bands from 495 k-points that symmetry leaves distinct, and misses further points near the edges by about 1 meV. The crystal's lattice planes lie up to 12.4 Å apart, so each k-point near a band edge was put on a line of 16 across the zone, at right angles to those planes. As a check, the sums were repeated with lines of half as many, and with a Fourier series that is smoother from one line to the next, each time with other random shifts. That changes the given tables of Seebeck coefficients and conductivities by 5% or less, with a coefficient's size taken as at least 86 μV/K and at most 500.", "The highest power factor is sought among the dopings of 10¹⁷ to 10²¹ per cm³ that give the coefficient the carriers' own sign, and leave the Fermi level within 0.5 eV of the gap. At 600 and 900 K it is still rising at one of those limits."]}, "run_times": {"this_property": ["r²SCAN+SOC single point with band energies, 3 runs (36 atoms, 24 k-points): from 33 s (bands at 30 k-points) to 1.8 min (bands at 78 k-points) on 16 vCPUs, summing to 3.7 min.", "r²SCAN+SOC single point with band energies, 3 runs (36 atoms, 24 k-points): from 1.7 min to 3.4 min (both of those: bands at 125 k-points) on 16 vCPUs (Intel Xeon), summing to 8.1 min.", "BoltzTraP2, band interpolation and Boltzmann transport, 3 runs (36 atoms, 36 bands): from 27 s (267 irreducible k-points) to 44 s (495 irreducible k-points) on 4 vCPUs (Intel Xeon), summing to 1.9 min.", "Together these used 3.3 vCPU-hours."]}}